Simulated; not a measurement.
{"formula": "C18H8O2S2", "space_group": "P2_1/c", "property": "band gap", "method": {"name": "HSE06, without phonons or spin–orbit coupling, but for the values that name the coupling", "program": "dft", "known_error": ""}, "notes": ["HSE06's band edges were sought on its k-mesh, at points where the ground state's bands lie at or near their edges, and where its own levels pointed to a narrower gap. So a place that symmetry doesn't fix is usually taken from those bands, and is only rough.", "Coordinates of k are in the reciprocal axes of the conventional cell."], "structure": {"cell": {"a": 6.242, "b": 5.319, "c": 18.718, "beta": 97.91}, "sites": [["C", "4e", 0.0353, 0.0563, 0.1167], ["C", "4e", 0.0452, 0.1754, 0.8566], ["C", "4e", 0.0893, 0.686, 0.4402], ["C", "4e", 0.1008, 0.7192, 0.1979], ["C", "4e", 0.2387, 0.1193, 0.152], ["C", "4e", 0.2505, 0.2648, 0.8869], ["C", "4e", 0.2886, 0.594, 0.4691], ["C", "4e", 0.3709, 0.1334, 0.9416], ["C", "4e", 0.4131, 0.7318, 0.5295], ["H", "4e", 0.0266, 0.6441, 0.9616], ["H", "4e", 0.0862, 0.5468, 0.2273], ["H", "4e", 0.3161, 0.0635, 0.3676], ["H", "4e", 0.3363, 0.2207, 0.6414], ["O", "4e", 0.3389, 0.5794, 0.0553], ["S", "4e", 0.3255, 0.6, 0.7149]], "relaxed_in": "r²SCAN+rVV10", "starting_structure": "a measured one from the Crystallography Open Database"}, "values": {"band_gap_eV": 1.83, "gap_type": "indirect", "valence_top_at": "zone-boundary point k = (0, 0.5, 0)", "conduction_bottom_at": "zone-boundary point k = (0.5, 0, 0)", "least_direct_gap_eV": 2.15, "least_direct_gap_at": "near k = (0.5, 0.45, 0)", "band_gap_with_spin_orbit_eV": 1.83}, "ground_state": {"method": "r²SCAN+rVV10", "program": "dft", "energy_above_hull_meV_per_atom": 233, "band_gap_eV": 1.29, "magnetic_order": "none"}, "notes_on_the_results": {"notes": ["Spin–orbit coupling doesn't change the gap in r²SCAN on this structure, and so is taken not to change HSE06's."]}, "run_times": {"this_property": ["HSE06 single point with band energies (60 atoms, 30 k-points, bands at 8 k-points): 33 s on 32 vCPUs (AMD EPYC).", "r²SCAN single point, 2 runs (60 atoms): 8 s (18 k-points) and 10 s (60 k-points) on 16 vCPUs.", "r²SCAN single point with band energies, 3 runs (60 atoms, 18 k-points): from 10 s (bands at 37 k-points) to 37 s (bands at 69 k-points) on 16 vCPUs, summing to 66 s.", "r²SCAN+SOC single point with band energies (60 atoms, 18 k-points, with a search for the band edges over many further k-points): 29 s on 16 vCPUs (AMD EPYC).", "Together these used 48 vCPU-minutes.", "Of these, the runs added for a study of the band edges with spin–orbit coupling (methods run: r²SCAN, r²SCAN+SOC) used 30 vCPU-minutes.", "A calculation may also rest on runs that weren't added for it."]}}